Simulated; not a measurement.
{"formula": "Y6ZrS8", "space_group": "Fm-3m", "property": "magnetic ground state among collinear orders", "method": {"name": "r²SCAN", "program": "dft", "known_error": "On metals with no moment on V to Ni or in an f shell in our tests, it told rightly whether a magnet has a net moment or is an antiferromagnet in 4 of 7, gave moments to 7 of 18 that have no magnetic order, and made weak magnets' moments several times too large. Its competing phases and elements may have used any of our builds. Put on one zero, their energies agreed within 0.13 meV per atom in nine of ten, but about one magnetic run in fifty ended in another state."}, "notes": ["The moments are spins alone, and a site's is that within a sphere whose radius is about 0.4 of its atom's shortest bond."], "caution": "Some of these results are doubtful; see the notes after them.", "structure": {"cell": {"a": 10.96}, "sites": [["Y", "24d", 0, 0.25, 0.25], ["Zr", "4a", 0, 0, 0], ["S", "8c", 0.25, 0.25, 0.25], ["S", "24e", 0.2453, 0, 0]], "relaxed_in": "r²SCAN", "starting_structure": "a calculated one from the Alexandria database"}, "values": {"magnetic_order": "antiferromagnetic", "kind_of_order_is_decided_in_this_method": true, "net_moment_μB_per_formula_unit": 0.0, "site_moments_μB": {"Zr": [0.4, -0.4]}, "list_of_orders": [{"order": "the ground state's order (spins opposed in 2/3 of the Zr–Zr pairs at 7.75 Å)", "energy_meV_per_magnetic_atom": -5.4}, {"order": "spins opposed in half of the Zr–Zr pairs at 7.75 Å (0.5 μB on Zr)", "energy_meV_per_magnetic_atom": -4.7}, {"order": "no moments", "energy_meV_per_magnetic_atom": -2.1}, {"order": "parallel spins", "energy_meV_per_magnetic_atom": 0}]}, "ground_state": {"method": "r²SCAN", "program": "dft", "energy_above_hull_meV_per_atom": 40}, "notes_on_the_results": {"notes": ["By their coarse meshes of k-points, the list's energies can be several meV off.", "Spins are opposed in 2/3 of the Zr–Zr pairs at 7.75 Å and in none at 10.96 Å. The spins form alternating (100) layers, 5.5 Å apart. With its spins parallel, the net moment is 0.85 μB per formula unit, which counts the spin outside the spheres too. DFT often gives a metal weak moments that the real one lacks, so this one's may not be real.", "This is the lowest state found from eight collinear starts. The list's distances and energies, per Zr, are from rougher runs with fewer k-points, on the structure relaxed from parallel spins. With the full k-points, and relaxed only where that promised a gain, this state lies 10.1 meV per Zr below parallel spins. Relaxing this order promised next to no gain, so its structure is the one to which the parallel start relaxed."]}}